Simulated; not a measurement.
{"formula": "Zn4Al3", "space_group": "C2/m", "property": "relaxed structure and formation energy", "method": {"name": "r²SCAN", "program": "dft", "known_error": "On alloys and other crystals with few anions or none in our tests, it missed measured formation enthalpies by 0.05 eV per atom and volumes by 1.5% on average. Its competing phases and elements may have used any of our builds. Put on one zero, their energies agreed within 0.13 meV per atom in nine of ten, but about one magnetic run in fifty ended in another state."}, "notes": ["A learned potential took the relaxation's first steps, and DFT finished it. No distortion of lower symmetry was looked for, except any that an order of spins or orbitals brings, so the crystal may be unstable against one.", "The hull is built from a list of measured and predicted phases of these elements, in the same method. Most of those were relaxed by a learned potential and then loosely by DFT, which in a few left the potential's cell as it was.", "The states at the Fermi level are averaged over about 0.1 eV.", "A label such as Zn1 counts that element's sites, in the structure's order.", "The formation energy is relative to hcp Zn and fcc Al."], "values": {"formation_energy_eV_per_atom": 0.082, "energy_above_hull_meV_per_atom": 82, "cohesive_energy_eV_per_atom": 2.3, "band_gap_eV": 0.0, "states_at_fermi_level_per_eV_per_atom": 0.3, "unenhanced_sommerfeld_coefficient_mJ_per_K2_per_mol_of_atoms": 0.7, "density_g_per_cm3": 5.13, "volume_Å3_per_atom": 15.83, "magnetic_order": "none", "dimensions_of_bonding": 3, "is_polar": false, "nearest_neighbours_Å": {"Zn–Al": 2.58, "Zn–Zn": 2.61}, "neighbours": {"Zn1": "4 Al (1 at 2.58, 2 at 2.70 and 1 at 2.78 Å) and 7 Zn at 2.61 to 2.94 Å", "Zn2": "6 Zn (2 at 2.61, 2 at 2.87 and 2 at 2.94 Å) and 5 Al (2 at 2.69, 2 at 2.73 and 1 at 2.85 Å)", "Al1": "6 Zn (2 at 2.58 and 4 at 2.69 Å) and 4 Al (2 at 2.76 and 2 at 2.87 Å)", "Al2": "6 Zn at 2.70 to 2.85 Å and 5 Al (1 at 2.76, 2 at 2.83 and 2 at 2.87 Å)"}, "lowest_mixture_of_other_formulas": [{"formula": "Zn", "share_of_atoms": 0.571}, {"formula": "Al", "share_of_atoms": 0.429}], "energy_above_that_mixture_meV_per_atom": 82}, "structure": {"cell": {"a": 13.286, "b": 2.872, "c": 6.285, "beta": 112.47}, "sites": [["Zn", "4i", 0.0901, 0, 0.7023], ["Zn", "4i", 0.3861, 0, 0.6223], ["Al", "2a", 0, 0, 0], ["Al", "4i", 0.2243, 0, 0.1663]], "relaxed_in": "r²SCAN", "before_relaxation": {"source": "a calculated one from the Alexandria database", "space_group": "C2/m", "cell": {"a": 13.786, "b": 2.82, "c": 6.481, "beta": 114.39}, "sites": [["Zn", "4i", 0.0882, 0, 0.7052], ["Zn", "4i", 0.3781, 0, 0.6134], ["Al", "2a", 0, 0, 0], ["Al", "4i", 0.2224, 0, 0.1607]]}}, "notes_on_the_results": {"notes": ["Another structure of this formula, one from Alexandria in space group P-1, lies 36 meV per atom below the crystal. That structure has a formation energy of 0.046 eV per atom and 15.2 Å³ per atom, and is listed with 7 atoms in its primitive cell. On its own mesh of k-points, that structure's gap is zero in r²SCAN.", "No lower state came from starting with parallel spins."]}, "run_times": {"relaxation_and_ground_state": ["The learned potential PET-MAD, first guess at the structure, which DFT may not use (7 atoms): 19 s on 4 vCPUs (AMD EPYC).", "r²SCAN single point, 5 runs (7 atoms): from 10 s (288 k-points, light settings) to 19 s (768 k-points) on 4 vCPUs (Intel Xeon), summing to 72 s.", "r²SCAN relaxation, 2 runs (7 atoms): 10 s (768 k-points, 8 steps) and 11 s (405 k-points, 6 steps) on 16 vCPUs (AMD EPYC).", "r²SCAN single point with band energies (7 atoms, 450 k-points, bands at 577 k-points): 10 s on 16 vCPUs (Intel Xeon).", "Together these used 14 vCPU-minutes."]}}